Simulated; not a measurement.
{"formula": "Sn2Se3S", "space_group": "Pmn2_1", "property": "effective masses", "method": {"name": "r²SCAN+rVV10 without spin–orbit coupling or phonons, as the bare bands' conductivity masses, averaged over each edge's carriers at 300 K", "program": "The DFT code and BoltzTraP2 26.3.1", "known_error": "In our tests against HSE06 with spin–orbit coupling, r²SCAN's mean masses were 8% off for the electrons of 12 semiconductors and 13% off for the holes of nine, which were mostly too light."}, "notes": ["The layers lie in the ab plane.", "A carrier's mass is the harmonic mean over directions.", "The distance to the next band is the least at one k-point, among the states within 0.1 eV of the edge.", "Spin–orbit coupling on its heavy atoms can change the masses markedly.", "Coordinates of k are in the reciprocal axes of the conventional cell."], "caution": "The crystal's structure or ground state is in some doubt; see the notes after the results.", "values": {"electron_mass_mₑ": 0.35, "electron_masses_by_direction_mₑ": {"along a": 0.32, "along b": 0.32, "along c": 0.43}, "electron_mass_within_layers_mₑ": 0.32, "electron_density_of_states_mass_mₑ": 0.73, "effective_density_of_conduction_states_at_300_K_per_cm3": 1.6e+19, "conduction_bottom_at": "zone-boundary point k = (0.5, 0.5, 0)", "distance_to_the_next_conduction_band_eV": 0.0, "hole_mass_mₑ": 1.2, "hole_masses_by_direction_mₑ": {"along a": 0.58, "along c": 2.0, "along b": 3.1}, "hole_mass_within_layers_mₑ": 0.98, "hole_density_of_states_mass_mₑ": 2.9, "effective_density_of_valence_states_at_300_K_per_cm3": 1.2e+20, "valence_top_at": "near k = (0, 0.33, 0)", "distance_to_the_next_valence_band_eV": 0.0}, "structure": {"cell": {"a": 3.785, "b": 6.55, "c": 12.393}, "sites": [["Sn", "2a", 0, 0.0819, 0], ["Sn", "2a", 0, 0.4143, 0.4991], ["Se", "2a", 0, 0.0816, 0.3717], ["Se", "2a", 0, 0.4158, 0.8719], ["Se", "2a", 0, 0.7491, 0.6283], ["S", "2a", 0, 0.7506, 0.1151]], "relaxed_in": "r²SCAN+rVV10", "starting_structure": "a calculated one from the Open Quantum Materials Database"}, "ground_state": {"method": "r²SCAN+rVV10", "program": "dft", "energy_above_hull_meV_per_atom": 7, "magnetic_order": "none"}, "notes_on_the_results": {"notes": ["Two bands meet at the conduction bottom, to within 5 meV.", "The remaining notes are on the crystal's structure and ground state.", "At its size, the gap in r²SCAN+rVV10 is typically 20 to 40% too narrow, by our tests, and can be under half the real one."]}, "run_times": {"this_property": ["r²SCAN+rVV10 single point with band energies, 6 runs (12 atoms, 72 k-points): from 13 s (bands at 45 k-points) to 56 s (bands at 320 k-points) on 16 vCPUs (AMD EPYC), summing to 3.5 min.", "r²SCAN+rVV10 single point with band energies (12 atoms, 72 k-points, bands at 2 k-points): 19 s on 4 vCPUs (AMD EPYC).", "BoltzTraP2, band interpolation and Boltzmann transport (12 atoms, 11 bands, 766 irreducible k-points): 29 s on 4 vCPUs (AMD EPYC).", "Together these used 60 vCPU-minutes."]}}